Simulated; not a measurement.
{"formula": "Tb2Ti2O7", "space_group": "Fd-3m", "property": "band gap", "method": {"name": "HSE06, without phonons or spin–orbit coupling", "program": "our DFT code"}, "notes": ["Real 4f levels can lie within the gap, and absorb light below it.", "The remaining notes are on the crystal's structure and ground state.", "A real form can lie above another if it is made at high pressure or temperature. DFT can also misrank two forms, as r²SCAN puts rutile above anatase, and hcp Co above bcc.", "Tb is calculated as trivalent, with its 4f electrons held in the core, so their moment and levels are left out. Its PAW file is pslibrary's, regenerated with an added f projector that was set by agreement with VASP."], "values": {"band_gap_eV": 4.49, "gap_type": "indirect, but nearly direct", "valence_top_at": "X", "conduction_bottom_at": "Γ", "least_direct_gap_eV": 4.5, "least_direct_gap_at": "Γ"}, "structure": {"origin_choice": 2, "cell": {"a": 10.119}, "sites": [["Tb", "16c", 0, 0, 0], ["Ti", "16d", 0.5, 0.5, 0.5], ["O", "8a", 0.125, 0.125, 0.125], ["O", "48f", 0.4208, 0.125, 0.125]], "relaxed_in": "r²SCAN", "starting_structure": "a calculated one from the Materials Project"}, "ground_state": {"method": "r²SCAN", "program": "our DFT code", "energy_above_hull_meV_per_atom": 16, "band_gap_eV": 3.28, "magnetic_order_without_4f_moments": "none"}, "notes_on_the_results": {"notes": ["The remaining notes are on the crystal's structure and ground state.", "The crystal lies 16 meV per atom above another structure of this formula, one from the Materials Project in space group P2_1.", "Tb's filled 4f level can really lie above the anions' bands, and narrow the gap greatly. Tb₂O₃'s measured optical gap is 3.8 eV (quoted by Gillen et al., arXiv:1208.0503), while in our test HSE06 gave 5.1 with Tb's 4f shell frozen."], "on_the_method": {"known_error": "In our tests on 35 oxides of early transition metals to which it gave over 4 eV, HSE06's gap was always wider than the measured one, mostly an edge of absorption, by 1.0 eV on average."}}, "run_times": {"this_property": ["Our DFT code, HSE06 single point with band energies (22 atoms, 3×3×3 k-mesh, bands at 5 k-points): 3.0 min on 16 vCPUs (Intel Xeon)."]}}